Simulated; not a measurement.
{"material": "amorphous SiO₂/largely crystalline HfO₂ with an oxide layer of 75% Pm and 25% Sn", "family": "dipole layers between amorphous silica and largely crystalline hafnia", "design": {"dopant": "Sn", "codopant": "Pm", "share": 75}, "added_cations_1e14_per_cm2": {"Pm": 5.44, "Sn": 1.81}, "method": "Learned potentials made this structure. NEP89 quenched the two films, and PET-MAD relaxed them, and then, with every mass set to 25 u, melted the middle of the stack at 5000 K, held it at 3200 K for 4.5 ps, cooled it to 1400 K in 9 ps and then to 100 K, and relaxed it. r²SCAN in our DFT code at 500 eV (PAW, Γ point, dipole correction) then relaxed it for up to 12 steps, towards 0.12 eV/Å. Atoms tagged 0 stayed where the potentials put them, and those tagged 2 moved as one body. The undoped stacks' and crystalline oxides' values were calculated beforehand in our DFT code, with the same PAW files. A threshold shift is the vacuum step of a blank, which is the same stack with a layer of HfO₂, less this stack's. The learned potential is poor for open 4f shells, so it melted La in place of Pm, and only the DFT relaxation tells the two apart. There Pm is trivalent, with its 4f electrons held in the core, so their levels are left out of the gap.", "check_against_measurements": {"summary": "This method missed its check against measured shifts twice. At first, against the stack with no layer, only three of La, Al, Y, Mg and Sc had the right sign, where four were asked. The blank was brought in after that, and Ti, Ta, Sr and three lanthanides were tried, the last with Y standing in for them in the melt. Differences between layers were then 0.32 V off (root mean square), where 0.25 was allowed and predicting no change gives 0.44. Against the blank, ten of the 11 shifts were too negative, and two of the three measured as positive weren't reproduced. The most negative shift was about twice the largest reported for it, and for the four new elements with negative measured shifts, differences were no better than predicting none. So the check supports a large change's direction, and not its size. Most measured doses are unknown, and two values are inferred from abstracts. The other elements, and the gap, thickness and energy, are unchecked.", "properties": {"threshold shift": {"bar": "missed, with differences between layers 0.32 V off, where 0.25 was allowed and predicting no change gives 0.44, and two of three measured positive shifts not reproduced", "least_change_taken_as_resolved": "0.75 V"}}}, "limits": "There is no silicon channel, gate metal or fixed charge, and the layer was put at the interface by hand. The potentials have no explicit long-range electrostatics. PET-MAD's energies favour large dipoles more than r²SCAN's do, so it probably exaggerates differences between layers. The slab's free faces can set its gap. The melt's height is fixed by an assumed volume for each oxide, which the added thickness mostly repeats.", "caution": "Some of these results are doubtful; see the notes after them.", "zero_of_the_shifts": "The blank only adds HfO₂ to HfO₂, which should shift nothing, yet its vacuum step lies 0.26 ± 0.05 V from that of the stack with no layer, for an unknown cause. So the zero of these shifts is unsure by about that much, and those from the blank were mostly more negative than the measured ones.", "cells": 123, "threshold_shift_V": {"mean": -0.425, "standard_error": 0.08}, "added_thickness_angstrom": {"mean": 2.654, "standard_error": 0.024}, "slab_gap_r2SCAN_plus_HSE06_opening_eV": {"mean": 4.164, "standard_error": 0.081}, "energy_per_cation_from_crystalline_oxide_eV": {"mean": -0.037, "standard_error": 0.033}, "single_cells_shifts_V": [0.2, 0.57, -0.4, -3.19, -0.78, 0.32, -0.81, -1.75, -1.07, -1.39, -1.88, 0.56, -0.7, 0.45, 0.48, 0.2, -0.94, -0.42, 1.26, -1.4, -0.83, 0.21, -0.61, -0.35, 0.08, -0.63, -0.94, -1.8, -1.26, 0.4, -1.98, 0.16, -0.07, 2.07, 0.48, -1.13, -0.07, 1.15, -0.84, -0.86, -1.37, 0.04, 0.74, -1.2, 0.99, -1.11, -0.18, 0.01, -2.11, 0.13, -0.57, -0.59, -1.35, -1.16, 0.32, -0.57, -0.01, 0.29, -1.28, 2.17, -0.0, -1.34, -0.93, 0.15, -0.22, -1.42, -0.62, 0.31, -0.11, -0.73, 0.31, -1.09, -1.69, 0.04, -0.22, 0.47, -0.28, -0.93, -0.33, -1.71, -0.37, 0.08, 0.15, -0.91, -0.25, -0.45, 1.02, -0.42, 0.67, 0.19, 0.29, -0.46, -2.5, -0.29, -0.34, -0.73, -2.54, -0.19, 0.73, -0.17, 0.72, -0.53, 0.1, -0.11, -0.61, -2.23, -0.08, -0.82, 0.18, -1.91, -1.46, 0.12, -0.52, -0.08, -0.59, -1.53, 0.43, -0.17, -1.36, -0.16, -0.08, -0.67, 0.29], "report": "Means over 123 cells, each ± its standard error. Learned potentials melted, quenched and relaxed them, and r²SCAN relaxed their middles further.\nLeft out: 3 because the gap was under 0.2 eV; 2 because an atom of the melt reached an outer face.\nThreshold shift from the blank: −0.42 ± 0.08 V. Single cells scatter by 0.89 V, with quartiles of −0.94, −0.34 and +0.15 V.\nThat is a dipole of −0.16 ± 0.03 D for each added cation, counted positive where the hafnia's side is positive.\nFrom the stack with no layer, the shift would be −0.17 ± 0.08 V. The check against measurements didn't settle which zero is better.\nFormal ionic charges on the same atoms, with no electronic screening, would give −0.72 ± 0.40 V from the blank.\nIn 4 of the cells, HSE06 at fixed atoms moves the shift by −0.01 ± 0.04 V. That isn't included.\nNo measured shift was compared for Pm.\nNo measured shift was compared for Sn.\nPm: effective coordination number 5.4, with Pm–O bonds of 2.37 Å. Of its oxygens, 44% also bind Si and 56% Hf. Its depths have a standard deviation of 1.9 Å.\nSn: effective coordination number 4.8, with Sn–O bonds of 2.02 Å. Of its oxygens, 39% also bind Si and 48% Hf. Its depths have a standard deviation of 1.9 Å.\nAgainst the stack with no layer, Si–O–Si bridges change by −2.7 ± 0.2 a cell, and oxygens on just one Si by +5.6 ± 0.4. Against the blank, whose HfO₂ itself opens about two bridges, they change by −0.7 ± 0.2 and +1.5 ± 0.4.\nCells with an O–O bond: 1.\nThickness added to the stack with no layer: +2.65 ± 0.02 Å. The melt was held 2.85 Å taller, by an assumed 39.3 Å³ for each added cation with its oxygen, so this thickness mostly repeats an input.\nGap of the whole slab: 4.16 ± 0.08 eV, against 5.09 in the blank. It is r²SCAN's mean of 3.13 eV, plus the 1.04 eV that HSE06 adds in 4 of the cells.\nIn r²SCAN the highest filled state lies 95% on O, with 28% in the two unmelted outer layers. In r²SCAN the lowest empty state lies 56% on O, 25% on Sn, 12% on Hf, with 12% in the two unmelted outer layers. A state's shares are as our DFT code divides it among the atoms, and another division would give other shares.\nEnergy to take in a cation from Pm₂O₃ (space group 206, relaxed in r²SCAN in VASP) and SnO₂ (space group 136, relaxed in r²SCAN in VASP): −0.04 ± 0.03 eV. It includes what the fast quench leaves in the glass.\nThe learned potential is poor for open 4f shells, so it melted La in place of Pm, and only the DFT relaxation tells the two apart. There Pm is trivalent, with its 4f electrons held in the core, so their levels are left out of the gap.\nr²SCAN's root mean square force on the melted atoms was 0.39 eV/Å before it relaxed them. The largest force left in a cell has a median of 0.11 eV/Å, and is at most 4.81.", "notes_on_the_results": {"known_limit": "Where our DFT code holds a lanthanide's 4f shell in the core, it uses pslibrary's PAW files with an added f projector. That projector was set by agreement with VASP, so a repeat in VASP isn't wholly independent. "}, "run_times": ["melt and quench of 2 cells with the learned potential PET-MAD, 64 runs (165 atoms): 2,199 to 6,314 s each on 4 vCPUs (AMD EPYC, Intel Xeon).", "r²SCAN relaxation in our DFT code, 126 runs (165 atoms): 157 to 1,215 s each on 16 vCPUs (AMD EPYC, Intel Xeon).", "HSE06 single point in our DFT code, 4 runs (165 atoms): 413 to 1,012 s each on 16 vCPUs (AMD EPYC, Intel Xeon)."]}